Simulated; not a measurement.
{"formula": "SrMg4Cu2", "space_group": "P4_2/mnm", "property": "Bader charges", "method": {"name": "r²SCAN, with Bader's analysis of the density", "program": "our DFT code", "known_error": "In our tests on over 100 crystals, our DFT code's and VASP's mean charges of an element differed by 0.01 e in the median, and by about 0.3 e at most, in perchlorates, where our DFT code's match a calculation with all the electrons."}, "notes": ["A Bader charge is not an oxidation state: in a salt it's usually smaller, and in an alloy it also counts how the atoms share the space.", "Our own script averages the atoms' charges, and gives any maximum of the density on a bond between two like atoms of a non-metal or metalloid to those atoms.", "Electrons between the atoms, as in an electride, count as an atom's unless the density has a maximum there."], "structure": {"cell": {"a": 8.415, "c": 4.343}, "sites": [["Sr", "2a", 0, 0, 0], ["Mg", "8i", 0.163, 0.5873, 0], ["Cu", "4f", 0.2782, 0.2782, 0]], "relaxed_in": "r²SCAN", "starting_structure": "a calculated one from the Alexandria database"}, "values": {"mean_charges_e": {"Sr": 1.32, "Mg": 1.12, "Cu": -2.9}, "mean_basin_volumes_Å3": {"Sr": 21.2, "Mg": 11.1, "Cu": 44.2}}, "ground_state": {"method": "r²SCAN", "program": "our DFT code", "energy_above_hull_meV_per_atom": 45, "magnetic_order": "none"}, "run_times": {"this_property": ["Our DFT code, r²SCAN single point with Bader charges (14 atoms, 300 k-points): 37 s on 4 vCPUs (AMD EPYC)."]}}